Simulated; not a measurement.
{"formula": "ScNbRu2", "space_group": "P4/mmm", "property": "electric field gradients and quadrupole couplings", "method": {"name": "r²SCAN", "program": "dft", "known_error": "In our tests on 74 crystals, 83 quadrupole couplings of various elements lay typically 10% from the measured ones, and within 25% four times in five, though small ones can be far off."}, "notes": ["The gradients are for atoms at rest. Vzz is the tensor's principal value of largest size. A coupling is the size of eQVzz/h, for the isotope's tabulated quadrupole moment Q (Stone, IAEA, INDC(NDS)-0833, 2021)."], "caution": "Some of these results are doubtful; see the notes after them.", "structure": {"cell": {"a": 3.169, "c": 6.392}, "sites": [["Sc", "1a", 0, 0, 0], ["Nb", "1b", 0, 0, 0.5], ["Ru", "2h", 0.5, 0.5, 0.2612]], "relaxed_in": "r²SCAN", "starting_structure": "a calculated one from the Open Quantum Materials Database"}, "values": {"sites": {"Sc": {"Vzz_1e21_V_per_m2": -0.12, "asymmetry": 0.0, "isotope": "45Sc", "quadrupole_coupling_size_MHz": 0.614, "highest_NQR_line_MHz": 0.132}, "Nb": {"Vzz_1e21_V_per_m2": 0.25, "asymmetry": 0.0, "Vzz_axis": "along c", "isotope": "93Nb", "quadrupole_coupling_size_MHz": 1.94, "highest_NQR_line_MHz": 0.323}, "Ru": {"Vzz_1e21_V_per_m2": 0.25, "asymmetry": 0.0, "isotope": "101Ru", "quadrupole_coupling_size_MHz": 2.74, "highest_NQR_line_MHz": 0.823}}}, "ground_state": {"method": "r²SCAN", "program": "dft", "energy_above_hull_meV_per_atom": 9, "magnetic_order": "none"}, "notes_on_the_results": {"notes": ["At Nb, a coarser mesh of k-points changes the gradient by 12%.", "By Löwdin's projections, Nb's d orbitals hold 4.10 electrons, and dxy + dx²−y² − (dxz + dyz)/2 − dz² is +0.02, with z along the axis of Vzz. These counts move charge from anions to cations, so they compare only between sites with like neighbours, and to about 0.03 electron. A positive imbalance makes Vzz more positive, but uneven p orbitals, which aren't counted, often outweigh it.", "At Sc and Ru, a coarser mesh of k-points may change the gradient by up to a quarter, or by 0.04 × 10²¹ V/m² where it is small.", "The remaining notes are on the crystal's structure and ground state.", "The crystal lies 9 meV per atom above another structure of this formula, one from the Materials Project in space group Fm-3m."]}, "run_times": {"this_property": ["r²SCAN single point with electric field gradients (4 atoms, 15,000 k-points): 14 s on 16 vCPUs (AMD EPYC).", "r²SCAN single point with electric field gradients (4 atoms, 5,832 k-points): 23 s on 4 vCPUs (AMD EPYC).", "r²SCAN single point (4 atoms, 3,150 k-points): 18 s on 4 vCPUs (AMD EPYC).", "Together these used 6.5 vCPU-minutes."]}}